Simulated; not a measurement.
{"formula": "TiNi2Pt", "space_group": "Cmcm", "property": "optical response and colour of a metal", "method": {"name": "r²SCAN", "program": "dft", "known_error": "In our tests on 21 metals, its reflectance near 633 nm missed the measured one by 4 percentage points in the median, but by 19 to 28 in copper, TiN and AuAl₂, and in an earlier test by 38 in VN."}, "notes": ["The spectrum is that of independent particles, without local fields or spin–orbit coupling. The free electrons' damping isn't calculated, but taken as 0.1 eV. The transitions between bands are smeared by 0.1 eV, and their lifetimes, which would smooth peaks and dips, are left out.", "A reflectance is a flat surface's at normal incidence, and the colour is that of its mirror reflection in daylight. They and ε are means over polarisations. The film is free-standing and has that mean ε, and the sunlight is AM1.5G. The sphere is far smaller than the wavelength, and a value for a range is a mean over photon energy.", "The lowest plasmon is taken as the first energy at which ε₁ rises through zero with an ε₂ under 2, or under 5 if that zero is sharp. The strongest peak of energy loss can lie far higher. Over 8 eV ε₁ often grazes zero, so the plasmon can be many eV wide, and another zero could have counted. Its energy hasn't been tested against measurement."], "structure": {"cell": {"a": 5.278, "b": 9.038, "c": 4.248}, "sites": [["Ti", "4c", 0, 0.1609, 0.25], ["Ni", "8g", 0.2492, 0.9213, 0.25], ["Pt", "4c", 0, 0.6639, 0.25]], "relaxed_in": "r²SCAN", "starting_structure": "a guess, made by putting other elements into another crystal's structure, and relaxing or resizing it with learned potentials"}, "values": {"unscreened_plasma_energy_of_free_electrons_eV": 2.22, "least_unscreened_plasma_energy_over_polarisations_eV": 1.89, "polarisation_of_plasmon_and_onset": "along c", "lowest_plasmon_eV": 12.01, "interband_onset_eV": null, "reflectance_percent": {"450 nm": 64, "550 nm": 63, "633 nm": 65, "650 nm": 65}, "permittivity_at_633_nm": {"ε1": 7.2, "ε2": 48}, "interband_ε2": {"0.5 eV": 28, "0.75 eV": 31, "1 eV": 41, "1.25 eV": 54, "1.5 eV": 47, "2 eV": 47, "3 eV": 26, "5 eV": 8.2}, "colour_CIELAB": {"L*": 84, "a*": 2, "b*": -1, "C*": 2}, "sunlight_absorbed_by_an_opaque_piece_percent": 37, "daylight_through_a_10_nm_film_percent": 10, "width_of_hyperbolic_range_eV": 0.0, "absorption_of_a_small_sphere_in_water_um2_per_um3": {"400 to 700 nm": 7.7, "700 to 1350 nm": 2.1}, "mean_interband_ε2_from_800_to_2500_nm": 42}, "ground_state": {"method": "r²SCAN", "program": "dft", "energy_above_hull_meV_per_atom": 0, "magnetic_order": "none"}, "notes_on_the_results": {"notes": ["The free electrons' plasma energy is 2.22 eV (1.9 along a, 2.2 along b and 2.5 along c). The plasmon is given for light polarised along c, where the crystal conducts best. That polarisation's ε₁ first rises through zero at 0.32 eV, but with an ε₂ of 50 that is too damped to count as a plasmon. The lowest zero that is sharp, or has little loss, is the plasmon at 12.01 eV.", "Up to 8 eV, the mean ε₂ of the transitions between bands has a local peak of 54 at 1.3 eV. For light polarised along c, the ε₂ of the transitions between bands is already over 1 at 0.3 eV, the lowest energy that is looked at, so no onset is given. A clear window, in which it stays under 1 just above the plasmon, is looked for only where the plasmon lies under 5 eV.", "At 633 nm, by axis, ε is 10 + 58i along a, 16 + 57i along b and −4.1 + 28i along c. Depending on the polarisation, it reflects 67% along a, 66% along b and 62% along c, a contrast of 6 points by the unrounded values.", "The absorption of a small sphere of it in water has no strong, clear peak between 0.5 and 5 eV, but rises to 66 μm² per μm³ by 5 eV. The sphere's plasmon needs ε₁ near −3.5 and a small ε₂.", "From 1.46 eV to 2.80 eV, ε₁ is negative for one polarisation and positive for another. But to count as hyperbolic it has to be larger in size than ε₂ in both, and no such range is 0.05 eV wide. Within that stretch it comes nearest at 1.76 eV, where ε is 29 + 49i along a, 25 + 44i along b and −10 + 37i along c."]}, "run_times": {"this_property": ["r²SCAN single point with independent-particle optics (8 atoms, 576 k-points, 73 empty bands, k·p interpolation between the k-points): 78 min on 4 vCPUs (AMD EPYC)."]}}